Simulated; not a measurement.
{"title": "W dissolved in Mo₃Si", "series": ["Guests in Mo₃Si, between the sites", "Guests in Mo₃Si, on the Mo site", "Guests in Mo₃Si, on the Si site", "W in silicides, between the sites", "W in silicides, on a metal's site", "W in silicides, on a non-metal's site"], "method": "Plane-wave PAW DFT in our DFT code, in a neutral periodic cell of the ideal crystal, of fixed size, at 0 K, with no zero-point energy or spin–orbit coupling. The learned potential PET-MAD-S 1.6 proposed starting structures, and gives none of the values. r²SCAN relaxed them with quicker settings: a 2×2×2 k-mesh, a smearing of 0.2 eV, coarser grids, larger cores for a host's late metals, and plane waves that fade out around 390 eV. r²SCAN's energies are single points at those structures, on a 5×5×5 mesh (interpolated from a coarser one) with that cutoff at 450 eV and a search for lower electronic and magnetic states, and are extrapolated from a smearing of 0.1 eV to none. PBEsol, RPBE and optB86b-vdW gave single points on the coarse mesh, with spin only where r²SCAN has moments and with those structures stretched to each one's own lattice, and take r²SCAN's correction for the mesh.", "definitions": "A solution energy is that of putting one guest atom in the crystal, and is positive where that costs energy. The guest comes from body-centred cubic W. A removed host atom goes to a reservoir at either of two limits. Each is where the host meets that pure element (body-centred cubic Mo; diamond-cubic Si) or, if that comes first, where the other element's vacancies cost nothing. Each method has its own limits, which are named as in r²SCAN. These are outer bounds, which ignore antisites, the host's other compounds and any that the guest would form. A relaxation volume is by how much the defect would swell a free crystal, from the cell's pressure. The strain energy is roughly what that swelling would take off the solution energy, and hasn't been taken off. A route's highest saddle includes the making of any vacancy, and so is its activation energy in equilibrium, along its easiest direction. Routes and sites that aren't listed aren't compared, and may be lower.", "known_errors": "These solution energies haven't been checked against measurements. Interstitials' barriers in compounds haven't been checked against measurements. In compounds, activation energies were on average 51% off the measured ones, and 9 of 10 were too high. That misses our mark for the values. In tests, a final mesh 1.6 times as dense moved 9 solution energies by 0.03 eV on average (0.9% of their size, and 0.06 eV at most). Cells of twice the size moved 15 solution energies by 0.05 eV on average (1.4% of their size, and 0.19 eV at most). VASP in our DFT code's place moved 9 solution energies by 0.01 eV on average (0.3% of their size, and 0.03 eV at most).", "doubts": ["Some of these results are doubtful; see the notes after them."], "host": {"name": "Mo₃Si", "structure": "Cr₃Si type (A15)", "space_group": "Pm-3n (223)", "r²SCAN lattice constants, Å": [4.884, 4.884, 4.884], "r²SCAN bulk modulus, GPa": 264, "supercell": "128 sites, at least 13.81 Å from their images", "formation energy, eV per atom": {"r²SCAN": -0.33, "PBEsol": -0.37, "RPBE": -0.31, "optB86b-vdW": -0.31}, "r²SCAN mean Bader charges, e": {"Mo": 0.21, "Si": -0.62}, "r²SCAN chemical potentials, in eV from the pure elements'": {"Mo-rich": {"Mo": 0.0, "Si": -1.32}, "Si-rich": {"Mo": -0.44, "Si": 0.0}}}, "sites": {"on the Mo site": {"solution energy, eV": {"against pure Mo": {"r²SCAN": 0.36, "PBEsol": 0.34, "RPBE": 0.34, "optB86b-vdW": 0.34}, "Mo-rich": {"r²SCAN": 0.36, "PBEsol": 0.34, "RPBE": 0.34, "optB86b-vdW": 0.34}, "Si-rich": {"r²SCAN": -0.08, "PBEsol": -0.15, "RPBE": -0.06, "optB86b-vdW": -0.07}}, "agreement": "r²SCAN, PBEsol, RPBE and optB86b-vdW put its value against pure Mo from 0.34 to 0.36 eV, a spread of 6% of r²SCAN's value.", "in r²SCAN": {"guest's nearest atoms' distances, Å": {"Mo": [2.46, 2.46, 2.99, 2.99, 2.99, 2.99, 2.99, 2.99, 2.99, 2.99], "Si": [2.73, 2.73, 2.73, 2.73]}, "guest's Bader charge, e": 0.09, "guest's Bader volume, Å³": 15.6, "guest's moment, μB": 0.0, "relaxation volume, Å³": 0.4, "those distances in the perfect crystal, Å": {"Mo": [2.44, 2.44, 2.99, 2.99, 2.99, 2.99, 2.99, 2.99, 2.99, 2.99], "Si": [2.73, 2.73, 2.73, 2.73]}, "guest's distance from the site, Å": 0.0, "largest move of a host atom, Å": 0.02, "strain energy of the fixed cell, eV": 0.0, "atoms around the guest (x y z from it, Å)": "Mo 2.46 0.00 0.00; Mo -2.46 0.00 0.00; Si -1.22 0.00 2.44; Si -1.22 0.00 -2.44; Si 1.22 2.44 0.00; Si 1.22 -2.44 0.00; Mo -1.22 -2.44 1.22; Mo -1.22 2.44 -1.22; Mo -1.22 -2.44 -1.22; Mo -1.22 2.44 1.22; Mo 1.22 1.22 -2.44; Mo 1.22 -1.22 -2.44; Mo 1.22 1.22 2.44; Mo 1.22 -1.22 2.44"}}, "on the Si site": {"solution energy, eV": {"against pure Si": {"r²SCAN": 2.39, "PBEsol": 2.48, "RPBE": 2.14, "optB86b-vdW": 2.19}, "Mo-rich": {"r²SCAN": 1.07, "PBEsol": 1.0, "RPBE": 0.92, "optB86b-vdW": 0.97}, "Si-rich": {"r²SCAN": 2.39, "PBEsol": 2.48, "RPBE": 2.14, "optB86b-vdW": 2.19}}, "agreement": "r²SCAN, PBEsol, RPBE and optB86b-vdW put its value against pure Si from 2.14 to 2.48 eV, a spread of 14% of r²SCAN's value.", "in r²SCAN": {"guest's nearest atoms' distances, Å": {"Mo": [2.77, 2.77, 2.77, 2.77, 2.77, 2.77, 2.77, 2.77, 2.77, 2.77, 2.77, 2.77]}, "guest's Bader charge, e": -0.19, "guest's Bader volume, Å³": 16.3, "guest's moment, μB": 0.0, "relaxation volume, Å³": 6.4, "those distances in the perfect crystal, Å": {"Mo": [2.73, 2.73, 2.73, 2.73, 2.73, 2.73, 2.73, 2.73, 2.73, 2.73, 2.73, 2.73]}, "guest's distance from the site, Å": 0.0, "largest move of a host atom, Å": 0.04, "strain energy of the fixed cell, eV": 0.02, "atoms around the guest (x y z from it, Å)": "Mo 1.23 0.00 2.48; Mo -1.23 0.00 -2.48; Mo 1.23 0.00 -2.48; Mo -1.23 0.00 2.48; Mo 0.00 -2.48 1.23; Mo -2.48 -1.23 0.00; Mo 0.00 2.48 -1.23; Mo 2.48 1.23 0.00; Mo 0.00 2.48 1.23; Mo 0.00 -2.48 -1.23; Mo -2.48 1.23 0.00; Mo 2.48 -1.23 0.00"}}, "added, as an interstitial": {"solution energy, eV": {"r²SCAN": 7.85, "PBEsol": 7.71, "RPBE": 7.13, "optB86b-vdW": 7.34}, "agreement": "r²SCAN, PBEsol, RPBE and optB86b-vdW put it from 7.13 to 7.85 eV, a spread of 9% of r²SCAN's value.", "in r²SCAN": {"form": "The guest is on a site of Si, 0.06 Å from its centre. Empty or shared site: Mo (2.8 Å from the guest). An atom of Si (2.5 Å from the guest) lies off the sites, 2.3 Å from an atom of Mo. An atom of Mo (3.8 Å from the guest) lies off the sites, 2.3 Å from an atom of Si.", "guest's nearest atoms' distances, Å": {"Si": [2.47], "Mo": [2.7, 2.74, 2.74, 2.74, 2.75, 2.76, 2.76, 2.8, 2.86, 2.87, 2.91]}, "guest's Bader charge, e": -0.14, "guest's Bader volume, Å³": 16.1, "guest's moment, μB": 0.0, "relaxation volume, Å³": 26.6, "atoms around the guest (x y z from it, Å)": "Si -1.98 -0.76 1.26; Mo 2.43 -0.01 -1.19; Mo -0.06 -1.25 -2.43; Mo -0.06 1.23 -2.45; Mo 2.43 -0.02 1.27; Mo 1.18 2.48 0.03; Mo -0.09 1.21 2.48; Mo -2.54 0.04 -1.10; Mo 1.21 -2.52 0.02; Mo 0.03 -1.31 2.54; Mo -1.26 2.58 -0.04; Mo -1.23 -2.63 -0.03", "strain energy of the fixed cell, eV": 0.31}}}, "compared": {"Mo-rich": {"lowest of these sites": {"r²SCAN": "Mo site", "PBEsol": "Mo site", "RPBE": "Mo site", "optB86b-vdW": "Mo site"}, "each route's highest saddle over the guest on its lowest site, eV": {"as an interstitial": {"r²SCAN": 9.01, "PBEsol": 8.89, "RPBE": 8.33, "optB86b-vdW": 8.53}, "by Mo vacancies": {"r²SCAN": 5.48, "PBEsol": 5.52, "RPBE": 5.0, "optB86b-vdW": 5.2}}, "lowest of these routes": {"r²SCAN": "by Mo vacancies", "PBEsol": "by Mo vacancies", "RPBE": "by Mo vacancies", "optB86b-vdW": "by Mo vacancies"}}, "Si-rich": {"lowest of these sites": {"r²SCAN": "Mo site", "PBEsol": "Mo site", "RPBE": "Mo site", "optB86b-vdW": "Mo site"}, "each route's highest saddle over the guest on its lowest site, eV": {"as an interstitial": {"r²SCAN": 9.45, "PBEsol": 9.39, "RPBE": 8.74, "optB86b-vdW": 8.94}, "by Mo vacancies": {"r²SCAN": 5.04, "PBEsol": 5.03, "RPBE": 4.59, "optB86b-vdW": 4.79}}, "lowest of these routes": {"r²SCAN": "by Mo vacancies", "PBEsol": "by Mo vacancies", "RPBE": "by Mo vacancies", "optB86b-vdW": "by Mo vacancies"}}}, "notes_on_the_results": {"doubts": ["The route by Mo vacancies has doubts, which its own record lists."]}, "run_times": ["r²SCAN relaxation of the perfect supercell, in our DFT code (128 atoms): 153 s on 16 vCPUs (Intel Xeon).", "r²SCAN single points at the full cutoff, on the fine mesh with a search for lower electronic states, and on the coarse mesh, in our DFT code, 10 runs (128 to 129 atoms): 41 to 55 s each on one H100.", "single points in PBEsol, RPBE, optB86b-vdW, in our DFT code, 4 runs (128 to 129 atoms): 12 to 46 s each on one H100.", "relaxations of a reference crystal or molecule in each functional, in our DFT code, 8 runs (1 to 8 atoms): 5 to 21 s each on 8 vCPUs (AMD EPYC).", "a search for single sites' forms with the learned potential PET-MAD-S 1.6, which only proposes structures, 2 runs (128 atoms): 105 to 112 s each on 4 vCPUs (Intel Xeon).", "r²SCAN relaxations of one site, in our DFT code, 2 runs (128 atoms): 327 to 370 s each on 8 vCPUs (AMD EPYC 9755).", "a search for forms and paths with the learned potential PET-MAD-S 1.6, which only proposes structures, 2 runs (129 atoms): 1,961 to 3,590 s each on 8 vCPUs (Intel Xeon).", "a stretch of the search for the lowest path, which is many r²SCAN relaxations and elastic bands, in our DFT code (129 atoms): 826 s on one H100."]}